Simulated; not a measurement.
{"material": "amorphous SiO₂/largely crystalline HfO₂ with an oxide layer of 75% P and 25% La", "family": "dipole layers between amorphous silica and largely crystalline hafnia", "design": {"dopant": "La", "codopant": "P", "share": 75}, "added_cations_1e14_per_cm2": {"La": 1.81, "P": 5.44}, "method": "Learned potentials made this structure. NEP89 quenched the two films, and PET-MAD relaxed them, and then, with every mass set to 25 u, melted the middle of the stack at 5000 K, held it at 3200 K for 4.5 ps, cooled it to 1400 K in 9 ps and then to 100 K, and relaxed it. r²SCAN at 500 eV (PAW, Γ point, dipole correction) then relaxed it for up to 12 steps, towards 0.12 eV/Å. Atoms tagged 0 stayed where the potentials put them, and those tagged 2 moved as one body. The undoped stacks' and crystalline oxides' values were calculated beforehand in the DFT code, with the same PAW files. A threshold shift is the vacuum step of a blank, which is the same stack with a layer of HfO₂, less this stack's. In trials with P alone, no chain of bonds joined the silica to the hafnia in 3 of 16 cells. The shift of such a cell is that of two separate faces with the oxide between them, and not of a bonded gate stack.", "check_against_measurements": "This method missed its check: for six elements, differences between mean shifts were 0.32 V off, where 0.25 was allowed and predicting no change gives 0.44. That supports a large change's direction, and not its size. The other quantities are unchecked. No measured shift was compared for P.", "limits": "There is no silicon channel, gate metal or fixed charge, and the layer was put at the interface by hand. The potentials have no explicit long-range electrostatics. PET-MAD's energies favour large dipoles more than r²SCAN's do, so it probably exaggerates differences between layers. The slab's free faces can set its gap. The melt's height is fixed by an assumed volume for each oxide, which the added thickness mostly repeats.", "note": "This is one small glass. Its step scatters from glass to glass by 0.6 to 1.2 V, depending on the layer, so only the mean of many is a prediction. A state's shares are as the DFT code divides it among the atoms, and another division would give other shares.", "zero_of_the_shifts": "The blank only adds HfO₂ to HfO₂, which should shift nothing, yet its vacuum step lies 0.26 ± 0.05 V from that of the stack with no layer, for an unknown cause. So the zero of these shifts is unsure by about that much, and those from the blank were mostly more negative than the measured ones.", "threshold_shift_of_all_cells_V": {"mean": -0.51, "standard_error": 0.103, "cells": 127, "mean_from_the_stack_with_no_layer": -0.246}, "r2SCAN": {"vacuum_step_hafnia_less_silica_eV": -2.12, "slab_gap_eV": 3.89, "highest_filled_state_shares": {"Si": 0.03, "O": 0.92, "Hf": 0.0, "P": 0.0, "La": 0.04}, "lowest_empty_state_shares": {"Si": 0.0, "O": 0.39, "Hf": 0.61, "P": 0.0, "La": 0.0}, "threshold_shift_V": 0.279, "largest_force_left_eV_per_angstrom": 0.535, "dopants": {"La": {"effective_coordination_number": 3.98, "oxygen_bond_angstrom": 2.345, "share_of_its_oxygens_on_Si": 0.3, "share_of_its_oxygens_on_Hf": 0.2}, "P": {"effective_coordination_number": 3.87, "oxygen_bond_angstrom": 1.536, "share_of_its_oxygens_on_Si": 0.23, "share_of_its_oxygens_on_Hf": 0.45}}, "Si_O_Si_bridges": 44, "oxygens_on_one_Si": 8, "O_O_bonds": 0}, "structure_from_the_learned_potentials": {"cell_angstrom": [10.5, 10.5, 30.0], "elements": "Si O O O O Si Si O O O Si O Si O O Si Si O Si Si O O O O O O O Si O O Si O O O O O O O Si O Si Si O O Si O Si O O O O Si O O O O Si O O O Si O O Si O O Si O O Si Si Si O O O O Hf O O Hf Hf O O O O O Hf O O O O O Hf O O O Hf O O O O O O Hf O O Hf Hf Hf O O O O O Hf O O Hf Hf Hf O O Hf O O Hf O O O O Hf Hf O O Hf O Hf O Hf Hf O Hf Hf O P O O O O O O O O O P O O O P La O O O La P P O O P O", "tags": "11111010010010001101010101001101001111001001101010010010000111100101101111211121121112111212112221221111212212122111111222222121212211222212222211111111111111111111111111", "positions_angstrom": [[7.582, 2.505, 12.628], [1.422, 8.939, 14.858], [2.939, 9.271, 10.866], [8.764, 7.954, 10.453], [8.978, 5.756, 19.066], [1.683, 9.349, 5.834], [9.302, 6.656, 9.599], [3.358, 4.165, 8.43], [4.925, 0.256, 5.591], [9.727, 5.42, 10.646], [9.61, 0.079, 6.018], [5.833, 0.377, 8.058], [2.555, 2.305, 11.314], [0.012, 7.313, 8.71], [5.95, 8.423, 5.262], [5.747, 9.278, 8.328], [8.646, 1.826, 9.879], [1.49, 3.529, 11.387], [7.364, 8.308, 6.106], [4.743, 1.294, 12.896], [2.105, 6.207, 7.677], [0.917, 4.582, 13.713], [8.967, 1.576, 5.84], [8.039, 3.963, 13.049], [4.511, 8.769, 7.383], [5.446, 8.942, 9.871], [7.072, 8.589, 7.689], [4.584, 9.181, 5.789], [8.328, 9.494, 12.563], [1.787, 0.958, 11.819], [1.116, 0.447, 8.139], [3.826, 2.495, 12.269], [8.209, 4.13, 6.53], [3.106, 8.949, 5.111], [4.404, 3.881, 17.56], [1.934, 7.501, 12.555], [9.952, 2.774, 10.117], [5.007, 10.473, 11.944], [8.014, 2.541, 6.762], [8.266, 6.064, 8.431], [9.162, 9.383, 11.154], [0.682, 6.831, 7.306], [0.907, 7.991, 6.227], [8.884, 0.215, 10.217], [4.521, 9.134, 11.2], [1.533, 2.036, 8.124], [8.481, 10.424, 13.878], [8.243, 2.182, 8.334], [1.194, 4.814, 9.313], [2.145, 10.183, 7.146], [6.48, 2.259, 6.354], [1.548, 10.063, 11.06], [10.131, 0.107, 7.576], [10.202, 5.732, 6.65], [6.151, 2.011, 13.172], [7.892, 6.78, 5.937], [8.597, 5.654, 6.881], [3.987, 2.076, 7.164], [8.492, 9.428, 5.698], [10.152, 7.139, 13.945], [0.286, 4.13, 10.417], [3.187, 6.243, 10.342], [7.569, 2.284, 10.999], [5.31, 1.259, 6.795], [0.48, 10.253, 5.14], [3.292, 2.026, 9.873], [3.064, 2.584, 8.362], [1.107, 10.342, 9.568], [4.524, 7.703, 12.022], [2.675, 5.5, 8.997], [3.223, 6.715, 11.936], [1.177, 7.534, 14.019], [0.224, 5.442, 21.152], [9.079, 0.281, 19.239], [2.018, 9.283, 23.075], [6.001, 8.398, 16.132], [7.404, 9.547, 19.425], [6.205, 7.707, 18.612], [9.017, 9.283, 23.074], [3.6, 9.456, 19.39], [1.984, 6.88, 20.775], [3.768, 8.956, 24.888], [3.708, 5.428, 21.273], [3.947, 2.616, 20.63], [0.228, 7.98, 20.976], [2.014, 1.31, 22.874], [0.391, 4.16, 19.512], [1.989, 2.989, 19.114], [3.976, 7.926, 20.708], [5.517, 4.031, 23.074], [0.358, 2.705, 21.021], [9.018, 4.035, 23.077], [5.576, 6.735, 20.811], [1.979, 8.302, 19.334], [3.767, 1.264, 24.828], [0.266, 6.516, 24.839], [3.769, 10.396, 23.357], [7.158, 10.147, 14.839], [7.268, 6.515, 24.833], [2.019, 4.034, 23.072], [6.886, 4.349, 17.508], [7.332, 0.214, 21.206], [3.668, 0.121, 21.214], [5.479, 1.298, 20.826], [0.27, 3.705, 24.887], [7.154, 8.013, 20.958], [5.517, 7.81, 24.464], [0.266, 10.398, 23.358], [7.408, 4.292, 19.457], [7.266, 3.705, 24.889], [0.318, 0.191, 21.102], [0.267, 8.958, 24.887], [9.015, 1.311, 22.877], [7.422, 5.423, 21.197], [3.64, 4.27, 19.507], [9.101, 3.146, 19.356], [3.266, 5.372, 12.906], [9.136, 1.562, 20.728], [9.01, 6.972, 20.816], [9.017, 7.811, 24.465], [9.019, 6.562, 22.88], [3.769, 6.514, 24.836], [5.517, 2.559, 24.463], [5.515, 1.31, 22.878], [0.267, 1.264, 24.83], [1.991, 1.505, 20.672], [7.266, 8.956, 24.888], [4.007, 0.815, 14.212], [5.515, 6.558, 22.88], [2.068, 5.517, 19.302], [9.018, 2.559, 24.463], [2.017, 7.812, 24.468], [0.186, 7.245, 17.944], [6.894, 2.628, 20.407], [0.268, 5.15, 23.365], [5.518, 9.281, 23.072], [3.768, 5.148, 23.363], [7.268, 1.263, 24.835], [0.21, 9.248, 19.097], [7.268, 5.146, 23.362], [2.016, 6.562, 22.883], [2.018, 2.559, 24.46], [7.269, 10.397, 23.361], [3.767, 3.705, 24.888], [9.748, 6.117, 17.63], [5.339, 0.371, 16.479], [5.645, 4.127, 15.359], [8.929, 8.31, 19.271], [1.36, 0.846, 15.542], [2.947, 4.011, 15.034], [0.298, 9.682, 17.056], [5.178, 6.175, 16.836], [2.116, 0.284, 19.057], [0.225, 9.346, 11.659], [0.604, 10.053, 15.621], [4.027, 8.311, 17.639], [8.616, 1.446, 13.392], [8.739, 6.313, 16.534], [5.342, 7.634, 17.347], [9.274, 5.128, 14.471], [5.498, 5.194, 19.514], [5.47, 10.435, 19.321], [7.5, 9.95, 17.348], [3.442, 1.914, 15.959], [5.564, 4.565, 16.755], [2.302, 5.014, 14.142], [9.756, 10.104, 14.829], [2.112, 6.417, 14.865], [6.49, 9.963, 16.232], [10.499, 4.769, 17.469]]}, "structure_after_r2SCAN": {"cell_angstrom": [10.5, 10.5, 30.0], "elements": "Si O O O O Si Si O O O Si O Si O O Si Si O Si Si O O O O O O O Si O O Si O O O O O O O Si O Si Si O O Si O Si O O O O Si O O O O Si O O O Si O O Si O O Si O O Si Si Si O O O O Hf O O Hf Hf O O O O O Hf O O O O O Hf O O O Hf O O O O O O Hf O O Hf Hf Hf O O O O O Hf O O Hf Hf Hf O O Hf O O Hf O O O O Hf Hf O O Hf O Hf O Hf Hf O Hf Hf O P O O O O O O O O O P O O O P La O O O La P P O O P O", "tags": "11111010010010001101010101001101001111001001101010010010000111100101101111211121121112111212112221221111212212122111111222222121212211222212222211111111111111111111111111", "positions_angstrom": [[7.652, 2.545, 12.416], [1.676, 9.136, 14.145], [3.027, 9.387, 10.932], [8.751, 7.931, 10.452], [10.358, 5.454, 18.802], [1.683, 9.349, 5.834], [9.303, 6.649, 9.591], [3.358, 4.165, 8.43], [4.925, 0.256, 5.591], [9.742, 5.422, 10.635], [9.61, 0.079, 6.018], [5.833, 0.377, 8.058], [2.512, 2.288, 11.371], [0.012, 7.313, 8.71], [5.95, 8.423, 5.262], [5.747, 9.278, 8.328], [8.692, 1.764, 9.824], [1.454, 3.529, 11.45], [7.364, 8.308, 6.106], [4.852, 1.368, 13.067], [2.105, 6.207, 7.677], [1.208, 4.55, 13.874], [8.967, 1.576, 5.84], [8.306, 3.993, 12.51], [4.511, 8.769, 7.383], [5.487, 9.071, 9.914], [7.072, 8.589, 7.689], [4.584, 9.181, 5.789], [8.413, 9.537, 12.53], [1.663, 0.971, 11.809], [1.116, 0.447, 8.139], [3.723, 2.37, 12.421], [8.209, 4.13, 6.53], [3.106, 8.949, 5.111], [5.584, 3.709, 17.177], [1.957, 7.308, 12.195], [9.958, 2.76, 10.106], [5.043, 10.455, 12.22], [8.014, 2.541, 6.762], [8.266, 6.064, 8.431], [9.218, 9.354, 11.109], [0.682, 6.831, 7.306], [0.907, 7.991, 6.227], [8.993, 0.167, 10.149], [4.594, 9.216, 11.28], [1.533, 2.036, 8.124], [8.681, 10.539, 13.761], [8.243, 2.182, 8.334], [1.226, 4.841, 9.387], [2.145, 10.183, 7.146], [6.48, 2.259, 6.354], [1.577, 10.063, 11.044], [10.131, 0.107, 7.576], [10.202, 5.732, 6.65], [6.208, 2.232, 13.033], [7.892, 6.78, 5.937], [8.597, 5.654, 6.881], [3.987, 2.076, 7.164], [8.492, 9.428, 5.698], [10.285, 7.204, 13.742], [0.281, 4.114, 10.435], [3.411, 6.237, 10.219], [7.511, 2.111, 10.854], [5.31, 1.259, 6.795], [0.48, 10.253, 5.14], [3.264, 2.078, 9.92], [3.064, 2.584, 8.362], [1.177, 10.288, 9.537], [4.608, 7.738, 12.011], [2.675, 5.5, 8.997], [3.394, 6.672, 11.797], [1.312, 7.568, 13.676], [1.468, 5.334, 20.922], [10.436, -0.086, 18.972], [3.313, 9.222, 22.774], [7.064, 8.23, 15.972], [8.649, 9.379, 19.16], [7.384, 7.554, 18.373], [10.311, 9.222, 22.772], [4.859, 9.382, 18.748], [3.278, 6.883, 20.434], [5.063, 8.896, 24.586], [5.045, 5.356, 20.978], [5.092, 2.522, 20.436], [1.404, 7.836, 20.486], [3.308, 1.249, 22.572], [1.605, 4.032, 19.339], [3.245, 2.908, 18.729], [5.187, 7.838, 20.266], [6.812, 3.97, 22.772], [1.714, 2.57, 20.734], [10.313, 3.974, 22.776], [6.785, 6.667, 20.472], [3.158, 8.329, 18.957], [5.062, 1.203, 24.527], [1.561, 6.455, 24.537], [5.064, 10.335, 23.056], [7.425, 10.357, 14.835], [8.562, 6.454, 24.532], [3.313, 3.974, 22.771], [8.1, 3.951, 17.208], [8.651, 0.254, 20.874], [4.856, -0.005, 20.849], [6.651, 1.125, 20.539], [1.565, 3.644, 24.586], [8.438, 7.923, 20.708], [6.812, 7.75, 24.162], [1.561, 10.337, 23.057], [8.591, 4.093, 19.146], [8.561, 3.644, 24.588], [1.677, 0.096, 20.919], [1.561, 8.898, 24.586], [10.31, 1.25, 22.576], [8.649, 5.273, 20.876], [4.922, 4.144, 19.254], [10.255, 2.912, 19.327], [3.472, 5.372, 12.812], [10.574, 1.247, 20.477], [10.224, 6.788, 20.483], [10.311, 7.75, 24.163], [10.313, 6.501, 22.578], [5.063, 6.454, 24.534], [6.811, 2.498, 24.162], [6.81, 1.249, 22.576], [1.562, 1.204, 24.529], [3.321, 1.353, 20.304], [8.56, 8.895, 24.587], [4.47, 1.138, 14.612], [6.81, 6.497, 22.579], [3.323, 5.397, 19.111], [10.312, 2.499, 24.162], [3.311, 7.751, 24.166], [1.438, 6.919, 17.498], [7.602, 2.529, 19.621], [1.562, 5.089, 23.063], [6.813, 9.22, 22.77], [5.063, 5.088, 23.061], [8.563, 1.203, 24.533], [1.277, 8.803, 18.45], [8.562, 5.086, 23.06], [3.311, 6.501, 22.581], [3.312, 2.499, 24.158], [8.563, 10.337, 23.059], [5.062, 3.645, 24.586], [11.029, 5.726, 17.3], [5.82, -0.24, 16.814], [7.001, 4.066, 15.0], [9.999, 7.94, 18.768], [1.604, 0.977, 15.212], [3.403, 4.317, 15.087], [1.002, 9.462, 16.541], [6.647, 5.917, 16.513], [3.523, 0.349, 18.518], [0.278, 9.271, 11.599], [0.977, 10.114, 15.159], [5.092, 7.677, 17.422], [8.701, 1.544, 13.233], [9.91, 5.864, 16.333], [6.512, 7.307, 17.132], [9.348, 5.153, 14.068], [6.728, 5.139, 19.141], [6.736, 10.1, 19.26], [8.33, 10.0, 17.158], [3.455, 2.181, 16.196], [6.821, 4.292, 16.444], [2.583, 5.136, 14.13], [9.999, 10.226, 14.663], [2.32, 6.619, 14.641], [7.137, 9.822, 16.248], [11.824, 4.411, 17.239]]}, "run_times": ["melt and quench of 2 cells with the learned potential PET-MAD, 64 runs (170 atoms): 2,454 to 5,757 s each on 4 vCPUs (AMD EPYC, Intel Xeon).", "r²SCAN relaxation, 128 runs (170 atoms): 108 to 1,222 s each on 16 vCPUs (AMD EPYC, Intel Xeon).", "HSE06 single point, 4 runs (170 atoms): 408 to 921 s each on 16 vCPUs (AMD EPYC, Intel Xeon)."]}